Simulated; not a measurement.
{"formula": "Rb2ScPu3O12", "space_group": "C2", "property": "effective masses", "method": {"name": "r²SCAN without spin–orbit coupling or phonons, as the bare bands' conductivity masses, averaged over each edge's carriers at 300 K", "program": "The DFT code and BoltzTraP2 26.3.1"}, "notes": ["A carrier's mass is the harmonic mean over directions.", "The distance to the next band is the least at one k-point, among the states within 0.1 eV of the edge.", "A density-of-states mass is that of one band with both spins which would hold as many carriers.", "The moments are held in their order, which a real crystal may have lost at 300 K. Another order, even of nearly the same energy, can halve or double a heavy mass.", "In reality an actinide's 5f bands are much changed by spin–orbit coupling and by correlation, which are left out, so the figures for any edge that is made of them are only a rough guide.", "Coordinates of k are in the reciprocal axes of the conventional cell.", "The remaining notes are on the crystal's structure and ground state.", "A partly filled 5f shell has several states in r²SCAN, and a calculation can end in one that is up to 0.1 eV per atom above the lowest, with another gap and another ranking of the magnetic orders. An order of the 5f electrons can distort a crystal far more here than it really does: in our tests it strained a cubic one by 3.5%.", "r²SCAN puts the filled 5f levels of plutonium too high and the empty ones too low, so the real gap may be much wider than r²SCAN's, as it was by 1.5 to 2 eV in our tests of three dioxides.", "With spin–orbit coupling a gap in r²SCAN is usually too narrow, so it needn't be nearer the real one than the gap without.", "r²SCAN can choose the wrong magnetic order, or give one to a crystal that really has none."], "caution": "Some of these results are doubtful; see the notes after them.", "structure": {"cell": {"a": 12.705, "b": 7.856, "c": 7.562, "beta": 122}, "sites": [["Rb", "4c", 0.1481, 0, 0.3966], ["Sc", "2a", 0, 0.5603, 0], ["Pu", "2b", 0, 0.5642, 0.5], ["Pu", "4c", 0.2495, 0.312, 0.9995], ["O", "4c", 0.062, 0.5679, 0.3124], ["O", "4c", 0.1234, 0.7484, 0.6698], ["O", "4c", 0.1266, 0.3845, 0.6711], ["O", "4c", 0.1309, 0.7545, 0.0662], ["O", "4c", 0.1321, 0.3707, 0.0686], ["O", "4c", 0.1809, 0.0616, 0.9305]], "relaxed_in": "r²SCAN", "starting_structure": "a calculated one from the Alexandria database"}, "values": {"electron_mass_mₑ": 7.6, "electron_masses_by_direction_mₑ": {"at 22° from the normal to the ab plane": 3.9, "along b": 8.8, "along [10−1]": 36}, "electron_density_of_states_mass_mₑ": 6.3, "effective_density_of_conduction_states_at_300_K_per_cm3": 3.9e+20, "conduction_bottom_at": "Γ", "distance_to_the_next_conduction_band_of_its_spin_eV": 0.02, "distance_to_the_conduction_bottom_of_the_other_spin_eV": 0.43, "hole_mass_mₑ": 12, "hole_masses_by_direction_mₑ": {"at 21° from [101]": 8.3, "along b": 10, "at 11° from [10−1]": 46}, "hole_density_of_states_mass_mₑ": 8.7, "effective_density_of_valence_states_at_300_K_per_cm3": 6.5e+20, "valence_top_at": "near k = (0.03, 0.43, −0.04)", "distance_to_the_next_valence_band_of_its_spin_eV": 0.01, "distance_to_the_valence_top_of_the_other_spin_eV": 0.69}, "ground_state": {"method": "r²SCAN", "program": "dft", "energy_above_hull_meV_per_atom": 78, "magnetic_order": "ferromagnetic", "kind_of_order_is_decided_in_this_method": false}, "notes_on_the_results": {"notes": ["HSE06 puts the conduction bottom at zone-boundary point k = (1, 0, −0.5), so the electrons' masses may differ from these.", "HSE06 puts the valence top at Γ, so the holes' masses may differ from these.", "The gap of these bands, 0.87 eV, is well under HSE06's, 2.33, so their edges may be other states than the real ones, or have other shapes.", "The remaining notes are on the crystal's structure and ground state.", "The crystal's relaxation began in space group R-3m with 18 atoms in the primitive cell, and didn't keep that symmetry.", "The ground state's moments on plutonium are the spins alone, without the orbital moments that spin–orbit coupling brings. The real moments on plutonium, and their order, may be quite different, or they may vanish.", "The magnetic order is undecided, since an order that lay near or below parallel spins in rougher runs has no final run on this structure."], "on_the_method": {"known_error": "We have no test on magnets or on bands as narrow as its electrons' and holes', whose masses depend strongly on the functional, and whose real carriers often hop as small polarons."}}, "run_times": {"this_property": ["r²SCAN single point with band energies, 5 runs (18 atoms, 5×5×5 k-mesh, spin-polarised): from 1.8 min (bands at 55 k-points) to 7.3 min (bands at 320 k-points) on 16 vCPUs (Intel Xeon), summing to 23 min.", "BoltzTraP2, band interpolation and Boltzmann transport (18 atoms, 9 bands, 316 irreducible k-points): 5 s on 4 vCPUs (AMD EPYC).", "Together these used 6.1 vCPU-hours."]}}